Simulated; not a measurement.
{"formula": "Cs2SiCl5F", "space_group": "I4mm", "property": "spin–orbit splittings at the band edges", "method": {"name": "r²SCAN with spin–orbit coupling", "program": "dft", "known_error": "In our tests on 11 semiconductors with no atom heavier than tellurium, r²SCAN's split-off energies were typically 5% under the measured ones (in Carrier and Wei, arXiv:cond-mat/0403409), while its gaps are usually too narrow, and its spin splittings have had only one test against measurement (Sakano et al., arXiv:1205.3005)."}, "notes": ["The bands, and so the gap, were made self-consistent with spin–orbit coupling, with no atom moved.", "The remaining notes are on the crystal's structure and ground state.", "The gap of a halide in r²SCAN+rVV10 is typically 25 to 35% too narrow, by our tests."], "structure": {"cell": {"a": 7.054, "c": 10.05}, "sites": [["Cs", "4b", 0, 0.5, 0], ["Si", "2a", 0, 0, 0.2474], ["Cl", "2a", 0, 0, 0.4698], ["Cl", "8c", 0.2247, 0.2247, 0.2484], ["F", "2a", 0, 0, 0.0832]], "relaxed_in": "r²SCAN+rVV10", "starting_structure": "a calculated one from the Alexandria database"}, "values": {"r²SCAN_gap_without_the_coupling_eV": 4.21, "r²SCAN_gap_with_the_coupling_eV": 4.21, "valence_top_at": "Γ", "conduction_bottom_at": "Γ", "valence_spin_splitting_meV": 0, "valence_spin_splitting_coefficient_α_eV_Å": "under 0.05", "conduction_spin_splitting_meV": 0, "conduction_spin_splitting_coefficient_α_eV_Å": "under 0.05"}, "ground_state": {"method": "r²SCAN+rVV10", "program": "dft", "energy_above_hull_meV_per_atom": 9, "magnetic_order": "none"}, "notes_on_the_results": {"notes": ["Without the coupling, the valence edge at Γ has three levels within 232 meV. With it, the second pair of levels there lies 204 meV lower than the first, and the third 263 meV lower. The closest fit to one threefold level has a split-off energy of 78 meV. That doesn't count as a value, since unrelated levels can fit an energy so far under their spread by chance.", "Without the coupling, the conduction edge isn't a threefold level that lies clear of the other bands, so it gets no split-off energy.", "Spins at the valence edge: the band's two branches lie within 1 meV of each other. Near Γ they have no splitting that is linear in k, or one with a coefficient under 0.05 eV Å. The fit gives about 0.008, which is too small to be resolved here.", "Spins at the conduction edge: the band's two branches lie within 1 meV of each other. Near Γ they have no splitting that is linear in k, or one with a coefficient under 0.05 eV Å."]}, "run_times": {"this_property": ["r²SCAN single point, 2 runs (9 atoms): 10 s (75 k-points) and 27 s (144 k-points) on 4 vCPUs (Intel Xeon).", "r²SCAN single point with band energies, 2 runs (9 atoms, 75 k-points): 13 s (bands at 8 k-points) and 43 s (bands at 42 k-points) on 4 vCPUs (Intel Xeon).", "r²SCAN+SOC single point with band energies (9 atoms, 75 k-points, with a search for the band edges over many further k-points): 45 s on 16 vCPUs (Intel Xeon).", "Together these used 18 vCPU-minutes."]}}